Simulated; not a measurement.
{"formula": "TiPt8", "space_group": "I4/mmm", "property": "phonon spectrum", "method": {"name": "harmonic phonons by finite displacements in r²SCAN", "program": "The DFT code for the forces and phonopy 4.13 for the interpolation, with our own scripts for the force constants and sums", "known_error": "In our tests on crystals that r²SCAN makes metals without moments, the entropy at 298 K was typically 2% from the measured one and at worst 13% too low (13 crystals), the highest optical frequency at Γ, without any longitudinal shift, typically 4% and at worst 14% (14), and the zone's boundary wasn't tested."}, "notes": ["The force constants are from frozen waves at 4 distinct wavevectors, on a superlattice that is at least 7 Å across.", "The electrons are smeared by 0.15 eV, which weakens any anomaly that comes from the Fermi surface.", "On a superlattice under 10 Å across the displacements may be off by 5% or more, since it has few of the long waves on which they rest.", "The sums over the modes are given whether or not the crystal survives to each temperature, and leave out anharmonicity, thermal expansion and the electrons' part.", "The k-points can move a metal's low modes far: in our tests a denser mesh raised one by half in one metal, and made a large imaginary one real in another.", "An instability that the Fermi surface causes between the calculated wavevectors could be missed, as could a weak one to a uniform strain.", "The Debye temperature is that of a Debye spectrum with the same mean frequency, and can lie far from the usual one, which rests on the sound waves.", "The dispersion's lines are in the reciprocal axes of the conventional cell, and run from Γ up to the wave that doubles the primitive cell. A point with * is interpolated, which is least sure for the lowest branches, and can make a real mode imaginary. On a superlattice under 10 Å across, a low mode with * can be off by half or more, as one was in our test of HfVGe.", "Wavevectors q are in the reciprocal axes of the conventional cell.", "The values leave out spin–orbit coupling."], "values": {"has_imaginary_modes": false, "highest_frequency_cm-1": 234, "optical_frequencies_at_gamma_cm-1": [91, 95, 100, 100, 106, 109, 111, 111, 126, 132, 132, 138, 151, 153, 155, 156, 156, 168, 168, 171, 181, 198, 218, 218], "frequencies_at_zone_boundary_cm-1": {"q = (1/2, 1/2, 0)": [53, 53, 59, 63, 94, 100, 103, 103, 103, 110, 117, 119, 122, 122, 126, 133, 151, 151, 160, 161, 170, 174, 185, 186, 202, 220, 220], "q = (0, 0, 1)": [58, 66, 66, 67, 77, 77, 83, 92, 110, 119, 125, 125, 125, 127, 127, 143, 148, 152, 152, 167, 170, 170, 181, 189, 208, 218, 218], "q = (1/2, 0, 1/2)": [77, 78, 84, 87, 88, 88, 91, 98, 100, 109, 109, 114, 119, 121, 131, 147, 147, 151, 158, 161, 168, 179, 181, 195, 203, 208, 234]}, "dispersion_cm-1": {"(ζ, 0, 0)": {"ζ = 0": [0, 0, 0, 91, 95, 100, 100, 106, 109, 111, 111, 126, 132, 132, 138, 151, 153, 155, 156, 156, 168, 168, 171, 181, 198, 218, 218], "ζ = 1/2*": [33, 42, 75, 80, 85, 90, 91, 94, 109, 116, 119, 120, 121, 128, 135, 147, 148, 151, 154, 159, 173, 175, 177, 187, 203, 217, 221], "ζ = 1": [58, 66, 66, 67, 77, 77, 83, 92, 110, 119, 125, 125, 125, 127, 127, 143, 148, 152, 152, 167, 170, 170, 181, 189, 208, 218, 218]}, "(ζ, ζ, 0)": {"ζ = 0": [0, 0, 0, 91, 95, 100, 100, 106, 109, 111, 111, 126, 132, 132, 138, 151, 153, 155, 156, 156, 168, 168, 171, 181, 198, 218, 218], "ζ = 1/4*": [28, 29, 57, 80, 84, 95, 103, 104, 109, 113, 114, 120, 125, 136, 138, 140, 143, 151, 158, 165, 168, 169, 181, 183, 200, 219, 219], "ζ = 1/2": [53, 53, 59, 63, 94, 100, 103, 103, 103, 110, 117, 119, 122, 122, 126, 133, 151, 151, 160, 161, 170, 174, 185, 186, 202, 220, 220]}, "(0, 0, ζ)": {"ζ = 0": [0, 0, 0, 91, 95, 100, 100, 106, 109, 111, 111, 126, 132, 132, 138, 151, 153, 155, 156, 156, 168, 168, 171, 181, 198, 218, 218], "ζ = 1/2*": [79, 79, 81, 88, 89, 89, 92, 100, 100, 100, 101, 121, 121, 129, 130, 139, 150, 157, 157, 158, 171, 178, 178, 193, 204, 204, 234], "ζ = 1": [58, 66, 66, 67, 77, 77, 83, 92, 110, 119, 125, 125, 125, 127, 127, 143, 148, 152, 152, 167, 170, 170, 181, 189, 208, 218, 218]}}, "density_of_states": {"bin_width_cm-1": 20, "percent_of_modes": [0, 1, 3, 8, 16, 16, 13, 15, 11, 6, 9, 2]}, "mean_frequency_cm-1": 133, "mean_frequency_by_element_cm-1": {"Ti": 207, "Pt": 124}, "debye_temperature_of_the_mean_frequency_K": 255, "widest_gap_cm-1": 0, "zero_point_energy_meV_per_atom": 24.7, "vibrational_free_energy_meV_per_atom": {"50 K": 24, "100 K": 19, "200 K": -4, "298 K": -38, "600 K": -187, "1000 K": -445}, "vibrational_entropy_J_per_K_mol_atoms": {"50 K": 4.5, "100 K": 14.2, "200 K": 28.8, "298 K": 38.2, "600 K": 55.3, "1000 K": 68.0}, "isochoric_heat_capacity_J_per_K_mol_atoms": {"50 K": 9.4, "100 K": 18.4, "200 K": 23.0, "298 K": 24.0, "600 K": 24.7, "1000 K": 24.9}, "isochoric_specific_heat_at_298_K_J_per_g_K": 0.134, "mean_on_site_force_constant_N_per_m": {"Ti": 122, "Pt": 194}, "rms_displacement_along_one_axis_at_298_K_Å": {"Ti": 0.07, "Pt": 0.064}, "rms_displacement_along_one_axis_at_0_K_Å": {"Ti": 0.042, "Pt": 0.028}, "rms_displacement_by_axis_at_298_K_Å": {"Ti": {"c": 0.068, "perpendicular to c": 0.071}, "Pt": {"c": 0.064, "perpendicular to c": 0.064}}}, "structure": {"cell": {"a": 8.346, "c": 3.915}, "sites": [["Ti", "2a", 0, 0, 0], ["Pt", "8h", 0.3382, 0.3382, 0], ["Pt", "8i", 0.3289, 0, 0]], "relaxed_in": "r²SCAN", "starting_structure": "a measured one from the Crystallography Open Database"}, "ground_state": {"method": "r²SCAN", "program": "dft", "energy_above_hull_meV_per_atom": 0, "magnetic_order": "none"}, "notes_on_the_results": {"notes": ["The zone's boundary is listed only where a wave doubles the cell. The softest mode there has 97% of its kinetic energy on Pt, and moves the atoms mostly perpendicular to c. Pt moves furthest.", "The spectrum has no gap wider than 6 cm⁻¹."]}, "run_times": {"this_property": ["r²SCAN single point, 24 runs: from 23 s (9 atoms, 504 k-points) to 82 s (18 atoms, 252 k-points) on 16 vCPUs, summing to 20 min.", "phonopy, phonon spectrum and thermal properties from given force constants (9 atoms): 2 s on 4 vCPUs (AMD EPYC).", "phonopy, phonon density of states from given force constants (9 atoms): 1 s on 4 vCPUs (AMD EPYC).", "phonopy, phonon dispersion from given force constants (9 atoms): 1 s on 4 vCPUs (AMD EPYC).", "Together these used 5.5 vCPU-hours."]}}